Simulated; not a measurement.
{"material": "amorphous Hf₀.₈Sr₀.₂O₁.₁N₀.₄₇ on GaN", "family": "amorphous insulators on GaN and silicon carbide", "design": {"channel": "GaN", "host": "Hf", "guest": "Sr", "share": 0.2, "nitrogen": 0.3}, "what": "one cell of amorphous Hf₀.₈Sr₀.₂O₁.₁N₀.₄₇", "formula": "Hf32Sr8N18O45", "method": "Quenched from the melt with the learned potential PET-MAD, which also gave the vibrations, and relaxed with its cell in r²SCAN (our DFT code). The gap with vibrations is from one snapshot, so its difference from the gap at rest is noisy. A gap is at Γ. It passes over one filled level for every 20 anions, and up to as many empty ones that are spread over fewer than ten atoms. The optical permittivity is from r²SCAN in VASP.", "check_against_measurements": {"summary": "Barriers for holes were compared with 18 photoemission values from three groups, mostly of simple oxides on GaN. A change of insulator within one group's values was 0.63 eV off, against 1.03 eV for predicting no change, but among the metal oxides alone it was hardly better than predicting no change. Barriers for electrons failed the same check (1.6 eV off, no better than no change), and oxynitrides, the interface's own dipole and the other properties are unchecked.", "properties": {"barrier for holes": {"bar": "missed, with an error in a change of 0.63 eV, where 0.5 was allowed and predicting no change gives 1.03", "least_change_taken_as_resolved": "0.65 eV"}}, "failed": {"barrier for electrons": "an error in a change of 1.63 eV, against a bar of 0.50 and 1.60 for predicting no change"}}, "known_limit": "Against 12 measured cases on GaN and SiC, ten of this method's conduction edges were within about 0.8 eV, as often high as low. MgO's was about 3 eV too low, and that of an oxide of Al and Ti 1.5 eV too high. So a change in the barrier for electrons between insulators was no better than predicting none.", "caveats": ["By our own rule, a cell is partly crystallised if its cations' strongest Bragg peak is over half a perfect crystal's. Glassy ones have 0.15 to 0.4 of it, and some lie between.", "The hybrid's gaps of these glasses can miss those of real films by about 2 eV either way. Silica's is 9.9 eV against a measured 8.9 (Afanas'ev and Stesmans, 2000), and MgO's barriers on GaN are 2.3 eV for holes and 0.1 for electrons, against a measured 1.2 and 2.8 (Supardan and colleagues, 2019)."], "quench_ps": 13.8, "partly_crystallised": false, "density_g_cm3": 8.428, "optical_permittivity_zz": 4.684, "gap_ev": {"r2scan": 3.147, "hse06": 3.95, "dielectric_dependent_pbe0": 4.402, "dielectric_dependent_pbe0_with_vibrations": 4.373}, "cations": {"Hf": {"anions_around": 6.031, "median_bond_angstrom": 2.132}, "Sr": {"anions_around": 6.5, "median_bond_angstrom": 2.585}}, "largest_force_left_ev_angstrom": 0.026, "structure_from_learned_potential": {"lattice_angstrom": [[11.303, 0.0, 0.0], [0.0, 11.303, 0.0], [0.0, 0.0, 11.303]], "sites_fractional": [["N", 0.7178, 0.2297, 0.2466], ["Hf", 0.5711, 0.1999, 0.36], ["Hf", 0.6654, 0.481, 0.5664], ["O", 0.0234, 0.932, 0.9786], ["Hf", 0.0842, 0.1806, 0.369], ["O", 0.0376, 0.6693, 0.8689], ["O", 0.758, 0.8953, 0.7977], ["Hf", 0.7232, 0.0685, 0.8193], ["O", 0.7521, 0.4291, 0.7166], ["O", 0.8652, 0.1693, 0.9048], ["Hf", 0.1976, 0.914, 0.93], ["O", 0.5965, 0.5892, 0.441], ["O", 0.485, 0.6857, 0.7389], ["O", 0.0305, 0.5296, 0.6699], ["Sr", 0.8994, 0.5046, 0.8434], ["Hf", 0.9811, 0.8308, 0.4003], ["O", 0.2876, 0.4362, 0.5927], ["N", 0.8286, 0.909, 0.4597], ["Hf", 0.1284, 0.3582, 0.6333], ["N", 0.5348, 0.518, 0.9152], ["O", 0.6086, 0.4864, 0.196], ["Hf", 0.6818, 0.9996, 0.5469], ["O", 0.6731, 0.2332, 0.7424], ["Sr", 0.0354, 0.0285, 0.6618], ["N", 0.2338, 0.083, 0.3383], ["O", 0.2648, 0.6191, 0.7309], ["O", 0.0059, 0.011, 0.3164], ["O", 0.3149, 0.2055, 0.0323], ["O", 0.3457, 0.0011, 0.8923], ["O", 0.8419, 0.4446, 0.5017], ["Hf", 0.3123, 0.1094, 0.4988], ["Hf", 0.4361, 0.6756, 0.9307], ["Hf", 0.2797, 0.3927, 0.4009], ["N", 0.5939, 0.8466, 0.5499], ["O", 0.5853, 0.047, 0.7066], ["O", 0.4549, 0.2139, 0.231], ["O", 0.4018, 0.7477, 0.3583], ["Hf", 0.77, 0.1847, 0.0705], ["N", 0.8909, 0.1981, 0.4538], ["Hf", 0.6213, 0.3858, 0.8389], ["Sr", 0.418, 0.9135, 0.7117], ["O", 0.0371, 0.4004, 0.9743], ["N", 0.1516, 0.2011, 0.5382], ["O", 0.5154, 0.677, 0.0986], ["O", 0.7308, 0.3834, 0.9838], ["Hf", 0.8272, 0.3316, 0.3488], ["Hf", 0.0204, 0.0262, 0.1251], ["O", 0.7361, 0.6529, 0.613], ["Sr", 0.4093, 0.3883, 0.1084], ["Hf", 0.3238, 0.1013, 0.185], ["Hf", 0.3103, 0.1741, 0.8591], ["O", 0.4566, 0.2899, 0.8244], ["Hf", 0.6694, 0.5556, 0.0473], ["Hf", 0.9404, 0.6305, 0.2108], ["N", 0.66, 0.2985, 0.5018], ["Hf", 0.4867, 0.9005, 0.3912], ["O", 0.5113, 0.0919, 0.506], ["O", 0.4288, 0.9581, 0.2232], ["Hf", 0.8173, 0.262, 0.6166], ["Sr", 0.2523, 0.7962, 0.2154], ["N", 0.8826, 0.675, 0.3815], ["N", 0.1828, 0.3112, 0.2657], ["N", 0.2057, 0.3263, 0.7956], ["N", 0.8342, 0.0287, 0.1373], ["Hf", 0.038, 0.2429, 0.8861], ["Hf", 0.6533, 0.7462, 0.7582], ["O", 0.6473, 0.1013, 0.9814], ["O", 0.0547, 0.1876, 0.0589], ["Hf", 0.3461, 0.4494, 0.7806], ["O", 0.6193, 0.7813, 0.3057], ["Hf", 0.5163, 0.2246, 0.6394], ["Hf", 0.5132, 0.6165, 0.2792], ["Sr", 0.8724, 0.7976, 0.9525], ["Hf", 0.0538, 0.3603, 0.1551], ["Hf", 0.9822, 0.5681, 0.5018], ["Hf", 0.1177, 0.7004, 0.7092], ["N", 0.3064, 0.5098, 0.944], ["O", 0.5514, 0.8162, 0.9033], ["N", 0.0668, 0.7386, 0.5342], ["O", 0.9253, 0.4525, 0.2519], ["Hf", 0.8206, 0.0654, 0.3194], ["O", 0.3469, 0.9317, 0.5069], ["N", 0.8118, 0.6525, 0.0991], ["Hf", 0.7184, 0.7465, 0.4514], ["N", 0.3711, 0.5112, 0.3145], ["N", 0.6472, 0.0274, 0.3603], ["O", 0.4046, 0.2692, 0.4655], ["O", 0.1601, 0.8678, 0.7551], ["Hf", 0.1652, 0.6015, 0.9818], ["O", 0.1044, 0.4541, 0.456], ["O", 0.9704, 0.29, 0.7157], ["O", 0.1379, 0.1015, 0.842], ["O", 0.0989, 0.5582, 0.141], ["Sr", 0.3863, 0.6394, 0.5454], ["O", 0.7407, 0.6462, 0.8667], ["O", 0.8198, 0.0851, 0.6587], ["Sr", 0.6021, 0.8988, 0.1048], ["O", 0.3609, 0.1359, 0.6795], ["O", 0.0325, 0.79, 0.2304], ["O", 0.9493, 0.2338, 0.2395], ["O", 0.521, 0.425, 0.6645], ["O", 0.2022, 0.9822, 0.107], ["N", 0.2649, 0.7529, 0.9887]]}, "structure_after_r2scan": {"lattice_angstrom": [[11.467, -0.105, -0.04], [-0.105, 11.444, 0.207], [-0.04, 0.207, 11.092]], "sites_fractional": [["N", 0.7375, 0.2148, 0.2485], ["Hf", 0.5836, 0.1938, 0.3569], ["Hf", 0.6709, 0.479, 0.56], ["O", 0.0231, 0.9026, 0.9856], ["Hf", 0.0938, 0.1936, 0.3545], ["O", 0.0219, 0.668, 0.8546], ["O", 0.7404, 0.8992, 0.7751], ["Hf", 0.7163, 0.073, 0.8241], ["O", 0.7584, 0.4223, 0.7125], ["O", 0.862, 0.169, 0.8929], ["Hf", 0.1904, 0.9167, 0.922], ["O", 0.6031, 0.5916, 0.4382], ["O", 0.4695, 0.6772, 0.7432], ["O", 0.0232, 0.5234, 0.657], ["Sr", 0.8962, 0.4965, 0.8454], ["Hf", 0.9798, 0.833, 0.4099], ["O", 0.292, 0.4413, 0.6007], ["N", 0.8332, 0.9071, 0.4845], ["Hf", 0.1288, 0.3606, 0.6332], ["N", 0.5214, 0.5093, 0.9224], ["O", 0.6079, 0.4892, 0.1996], ["Hf", 0.6785, 0.9896, 0.5651], ["O", 0.666, 0.2353, 0.7548], ["Sr", 0.0246, 0.0522, 0.6459], ["N", 0.2385, 0.0979, 0.3251], ["O", 0.2426, 0.6149, 0.747], ["O", 0.0134, 0.0159, 0.339], ["O", 0.3099, 0.2038, 0.0302], ["O", 0.3406, 0.004, 0.8925], ["O", 0.841, 0.4424, 0.4944], ["Hf", 0.317, 0.112, 0.491], ["Hf", 0.4347, 0.6742, 0.9339], ["Hf", 0.2874, 0.3962, 0.4076], ["N", 0.5883, 0.8372, 0.5621], ["O", 0.5765, 0.0546, 0.7088], ["O", 0.4654, 0.201, 0.2267], ["O", 0.4058, 0.7471, 0.3625], ["Hf", 0.8135, 0.1567, 0.0829], ["N", 0.902, 0.2055, 0.4537], ["Hf", 0.6166, 0.3916, 0.8353], ["Sr", 0.4112, 0.9164, 0.7159], ["O", 0.0321, 0.3822, 0.9876], ["N", 0.1608, 0.2122, 0.5263], ["O", 0.5156, 0.681, 0.0987], ["O", 0.7325, 0.4064, 0.9742], ["Hf", 0.8385, 0.3319, 0.3419], ["Hf", 0.0241, 0.9818, 0.1418], ["O", 0.7309, 0.6478, 0.6149], ["Sr", 0.4045, 0.3862, 0.1179], ["Hf", 0.3327, 0.0908, 0.1751], ["Hf", 0.3065, 0.175, 0.8536], ["O", 0.4511, 0.2906, 0.8203], ["Hf", 0.6666, 0.5563, 0.0418], ["Hf", 0.9324, 0.6549, 0.206], ["N", 0.6611, 0.2929, 0.5044], ["Hf", 0.4865, 0.8999, 0.3943], ["O", 0.5064, 0.0898, 0.502], ["O", 0.434, 0.9514, 0.2214], ["Hf", 0.816, 0.2665, 0.6198], ["Sr", 0.2579, 0.7802, 0.2127], ["N", 0.8761, 0.6885, 0.3796], ["N", 0.1937, 0.3327, 0.2593], ["N", 0.2043, 0.325, 0.8009], ["N", 0.8418, 0.003, 0.1668], ["Hf", 0.0356, 0.2304, 0.8966], ["Hf", 0.6372, 0.7448, 0.7482], ["O", 0.674, 0.081, 0.9978], ["O", 0.0102, 0.1422, 0.0598], ["Hf", 0.3427, 0.4501, 0.7936], ["O", 0.6185, 0.7869, 0.3094], ["Hf", 0.5152, 0.225, 0.6377], ["Hf", 0.5176, 0.6192, 0.2793], ["Sr", 0.8652, 0.793, 0.9217], ["Hf", 0.0659, 0.4077, 0.1651], ["Hf", 0.9854, 0.5594, 0.4815], ["Hf", 0.1072, 0.7012, 0.6971], ["N", 0.2976, 0.5099, 0.9572], ["O", 0.5471, 0.8147, 0.8951], ["N", 0.0761, 0.7241, 0.5152], ["O", 0.9442, 0.4865, 0.279], ["Hf", 0.8263, 0.0576, 0.3438], ["O", 0.3446, 0.9342, 0.5023], ["N", 0.8021, 0.6673, 0.0956], ["Hf", 0.7184, 0.7473, 0.4559], ["N", 0.374, 0.5193, 0.3188], ["N", 0.6534, 0.0228, 0.3767], ["O", 0.4111, 0.2728, 0.4646], ["O", 0.1497, 0.8671, 0.7451], ["Hf", 0.1672, 0.6166, 0.9594], ["O", 0.1143, 0.452, 0.4553], ["O", 0.9786, 0.2789, 0.714], ["O", 0.1337, 0.0955, 0.8451], ["O", 0.0899, 0.5913, 0.1242], ["Sr", 0.3818, 0.6388, 0.5487], ["O", 0.7262, 0.6397, 0.8601], ["O", 0.8118, 0.0932, 0.6594], ["Sr", 0.6147, 0.8915, 0.1085], ["O", 0.3568, 0.1362, 0.6755], ["O", 0.0325, 0.8086, 0.2316], ["O", 0.9632, 0.2738, 0.2284], ["O", 0.5314, 0.431, 0.6626], ["O", 0.2045, 0.9716, 0.1068], ["N", 0.2702, 0.7581, 0.976]]}, "run_times": ["r²SCAN and HSE06 on the channel's crystal in our DFT code (4 atoms): 11 s on 16 vCPUs (Intel Xeon).", "melt, quench and vibrations of the glass with PET-MAD, 6 runs (103 atoms): 1,780 to 2,377 s each on 4 vCPUs (AMD EPYC).", "r²SCAN relaxation of the glass in our DFT code, 6 runs (103 atoms): 278 to 974 s each on 16 vCPUs (AMD EPYC, Intel Xeon).", "levels of the glass in our DFT code, once with HSE06 and twice with dielectric-dependent PBE0, 6 runs (103 atoms): 514 to 1,529 s each on 16 vCPUs (AMD EPYC, Intel Xeon).", "melt and quench of the insulator on the channel with PET-MAD, 10 runs (284 atoms): 1,105 to 1,804 s each on 16 vCPUs (AMD EPYC, Intel Xeon).", "r²SCAN relaxation of the stack in our DFT code, 10 runs (374 atoms): 519 to 930 s each on 16 vCPUs (AMD EPYC, Intel Xeon)."]}